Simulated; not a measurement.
{"formula": "AgPdCl2F4", "space_group": "P-1", "property": "electric field gradients and quadrupole couplings", "method": {"name": "r²SCAN", "program": "dft", "known_error": "In our tests on 74 crystals, none a known magnet or with a U, 83 quadrupole couplings lay typically 10% from the measured ones, but small ones can be far off, and in four salts with nearly degenerate d orbitals Fe's Mössbauer splittings were mostly 1.6 to 3 times too large."}, "notes": ["The gradients are for atoms at rest. Vzz is the tensor's principal value of largest size. A coupling is the size of eQVzz/h, for the isotope's tabulated quadrupole moment Q (Stone, IAEA, INDC(NDS)-0833, 2021). A site's number counts its element's sites in the structure's order.", "The gradients are those of the magnetic state, whose order, uneven filling of the orbitals or slight distortion can give a site a gradient or an asymmetry that the structure's symmetry forbids. Where it makes a site's atoms differ, the largest is given. An NQR line leaves out the hyperfine field of that order, which would split it.", "The remaining notes are on the crystal's structure and ground state.", "Without a U, r²SCAN can turn an insulating oxide or halide with moments into a metal.", "r²SCAN can give a metal moments that are too large, or that the real one lacks, and can choose the wrong order."], "caution": "Some of these results are doubtful; see the notes after them.", "structure": {"cell": {"a": 4.936, "b": 5.618, "c": 5.629, "alpha": 69.83, "beta": 64.78, "gamma": 68.21}, "sites": [["Ag", "1a", 0, 0, 0], ["Pd", "1h", 0.5, 0.5, 0.5], ["Cl", "2i", 0.5026, 0.7492, 0.75], ["F", "2i", 0.1825, 0.3553, 0.806], ["F", "2i", 0.1928, 0.7848, 0.3709]], "relaxed_in": "r²SCAN", "starting_structure": "a calculated one, made by putting other elements into a structure from the Materials Project or the Crystallography Open Database and relaxing it with the learned potential PET-OMat"}, "values": {"sites": {"Ag": {"Vzz_1e21_V_per_m2": 11.2, "asymmetry": 0.77}, "Pd": {"Vzz_1e21_V_per_m2": null}, "Cl": {"Vzz_1e21_V_per_m2": -21.4, "asymmetry": 0.99, "isotope": "35Cl", "quadrupole_coupling_size_MHz": 42.3, "highest_NQR_line_MHz": 24.4}, "F1": {"Vzz_1e21_V_per_m2": 23.6, "asymmetry": 0.18}, "F2": {"Vzz_1e21_V_per_m2": 24.1, "asymmetry": 0.08}}}, "ground_state": {"method": "r²SCAN", "program": "dft", "energy_above_hull_meV_per_atom": 34, "magnetic_order": "ferromagnetic", "kind_of_order_is_decided_in_this_method": false}, "notes_on_the_results": {"notes": ["In 10²¹ V/m², Vzz comes out as −3.44 (asymmetry 0.56) at Pd. That isn't given as a value, since it's what is left of large parts that cancel, on which our codes have disagreed.", "By Löwdin's projections, Cl's p orbital along the axis of Vzz holds 1.94 electrons, and the two across it 1.64 each on average. These counts move charge from anions to cations, so they compare only between sites with like neighbours, and to about 0.03 electron. In our tests such counts followed large changes of a gradient, but not always those of about 10%.", "At Ag, F1 and F2, a coarser mesh of k-points may change the gradient by up to a quarter, or by 0.04 × 10²¹ V/m² where it is small.", "Where the asymmetry is near 1, Vzz's sign and axis say little.", "The remaining notes are on the crystal's structure and ground state.", "The magnetic order is undecided, since the lowest states are too close to rank with confidence."]}, "run_times": {"this_property": ["r²SCAN single point with electric field gradients, 2 runs (8 atoms, spin-polarised): 78 s (1,573 k-points) and 2.5 min (3,315 k-points) on 16 vCPUs (AMD EPYC).", "r²SCAN single point (8 atoms, 800 k-points, spin-polarised): 43 s on 16 vCPUs (AMD EPYC).", "Together these used 72 vCPU-minutes."]}}